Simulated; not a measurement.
{"formula": "Mg5PdSn", "space_group": "P4/mmm", "property": "orbital make-up of the electronic states", "method": {"name": "r²SCAN, with Löwdin's projections of the states", "program": "our DFT code", "known_error": "In our tests on 61 crystals, our DFT code and VASP agreed within 0.05 eV on a centre and 1 point on a share nine times in ten, but another choice of orbitals often changes a share by 10 to 60% of itself, and typically moves a centre by 0.1 eV, or by 0.3 for an early metal's d and 0.7 for a metal's p."}, "notes": ["Our DFT code projects the states on free atoms' orbitals, made orthogonal by Löwdin's method, and our own script averages over energy, so counts and shares are approximate.", "A shell's centre is the mean energy of the middle 80% of its filled states, over all its element's atoms, and its marks are the means around their 10% and 90% points. Its count includes its share of the bonds, so a formally empty shell has one too.", "Energies are from the Fermi level, and states are counted down to −12 eV, or −17 for Sn 5s and Sn 5p. A shell may have gaps between its marks, so its centre is a mean and needn't be a level. Weight in a distant band can pull a mark far out, and the centre too.", "Densities of states are of both spins, and are converged to about 5%, except beside narrow peaks and in dips. Those at the Fermi level are averaged over about 0.1 eV, so beside a steep edge they take in its tail.", "These states are calculated without spin–orbit coupling, which would split Sn 5p."], "caution": "Some of these results are doubtful; see the notes after them.", "values": {"filled_shells": {"Pd 4d": {"electrons_per_atom": 9.7, "centre_eV": -3.02, "lower_mark_eV": -3.7, "upper_mark_eV": -2.3}, "Sn 5s": {"electrons_per_atom": 1.8, "centre_eV": -7.67, "lower_mark_eV": -8.9, "upper_mark_eV": -3.3}, "Sn 5p": {"electrons_per_atom": 4.5, "centre_eV": -2.51, "lower_mark_eV": -4.8, "upper_mark_eV": -0.8}}, "states_at_the_fermi_level_per_eV_per_atom": 0.3, "mean_states_per_eV_per_atom_in_ranges_from_the_fermi_level": {"−1.5 to 0 eV": 0.36, "−0.3 to 0 eV": 0.28, "0 to 0.3 eV": 0.32, "0 to 1.5 eV": 0.27}, "shares_at_the_fermi_level_percent": {"Sn 5p": 18, "Pd 4d": 5, "Sn 5s": 2, "the rest": 76}, "states_at_the_fermi_level_per_eV_per_atom_of_its_element": {"Pd 4d": 0.096, "Sn 5s": 0.032, "Sn 5p": 0.39}}, "structure": {"cell": {"a": 4.576, "c": 7.156}, "sites": [["Mg", "1a", 0, 0, 0], ["Mg", "4i", 0, 0.5, 0.2502], ["Pd", "1c", 0.5, 0.5, 0], ["Sn", "1b", 0, 0, 0.5]], "relaxed_in": "r²SCAN", "starting_structure": "a calculated one from the Alexandria database"}, "ground_state": {"method": "r²SCAN", "program": "our DFT code", "energy_above_hull_meV_per_atom": 99, "magnetic_order": "none"}, "notes_on_the_results": {"notes": ["Within 1.5 eV of the Fermi level the density of states, per eV and atom and averaged over about 0.1 eV, is highest (0.43) at −1.40 eV. Within 1.5 eV of the Fermi level it is lowest (0.24) at +0.95 eV.", "The rest of the states lies in shells that aren't named, such as most elements' outer s, or in no orbital, as between the atoms. At the Fermi level it is so large that the named shells are a poor description. Most metals' empty p shells aren't projected on, so their neighbours' counts and shares take in part of that weight."]}, "run_times": {"this_property": ["Our DFT code, r²SCAN single point with density of states (7 atoms, 320 k-points, 1,764-point k-mesh for the density of states): 15 s on 4 vCPUs (AMD EPYC)."]}}